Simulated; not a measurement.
{"formula": "Sr4RhCuZn2", "space_group": "P-6m2", "property": "Bader charges", "method": {"name": "r²SCAN+rVV10, with Bader's analysis of the density", "program": "our DFT code", "known_error": "In our tests on over 100 crystals, our DFT code's and VASP's mean charges of an element differed by 0.01 e in the median, and by about 0.3 e at most, in perchlorates, where our DFT code's match a calculation with all the electrons."}, "notes": ["Sites are numbered by element in the order of the structure's list, and are given only where an element's atoms differ by 0.05 e or more.", "A Bader charge is not an oxidation state: in a salt it's usually smaller, and in an alloy it also counts how the atoms share the space.", "Our own script averages the atoms' charges, and gives any maximum of the density on a bond between two like atoms of a non-metal or metalloid to those atoms.", "Electrons between the atoms, as in an electride, count as an atom's unless the density has a maximum there."], "structure": {"cell": {"a": 4.326, "c": 15.833}, "sites": [["Sr", "2g", 0, 0, 0.3696], ["Sr", "2h", "1/3", "2/3", 0.1265], ["Rh", "1e", "2/3", "1/3", 0], ["Cu", "1f", "2/3", "1/3", 0.5], ["Zn", "1a", 0, 0, 0], ["Zn", "1d", "1/3", "2/3", 0.5]], "relaxed_in": "r²SCAN+rVV10", "starting_structure": "a calculated one from the Open Quantum Materials Database"}, "values": {"mean_charges_e": {"Sr": 0.96, "Rh": -1.55, "Cu": -1.01, "Zn": -0.65}, "charges_of_unlike_sites_e": {"Sr1": 0.84, "Sr2": 1.09, "Zn1": -0.35, "Zn2": -0.95}, "mean_basin_volumes_Å3": {"Sr": 34.7, "Rh": 34.5, "Cu": 28.2, "Zn": 27.7}}, "ground_state": {"method": "r²SCAN+rVV10", "program": "our DFT code", "energy_above_hull_meV_per_atom": 0, "magnetic_order": "none"}, "run_times": {"this_property": ["Our DFT code, r²SCAN+rVV10 single point with Bader charges (8 atoms, 576 k-points): 54 s on 4 vCPUs (AMD EPYC)."]}}